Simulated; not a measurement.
{"formula": "Sr2MgSi2O7", "space_group": "P-42_1m", "property": "Seebeck coefficient against doping and temperature", "of": {"carriers": "holes"}, "method": {"name": "Boltzmann equation at a constant relaxation time, on r²SCAN's bands with spin–orbit coupling", "program": "The DFT code and BoltzTraP2 26.3.1", "known_error": "In our only tests with gaps over 1 eV in r²SCAN, on three oxides and TiCoSb, whose gaps reach 2.2 eV, it fell short of all 14 measured coefficients, typically by a third. Our checks add no k-points between the lines that a note describes, so a value can occasionally be off by several times what they show, above all where many bands cross near an edge, as in a supercell."}, "notes": ["Each mass is that of one parabolic band with as many holes and the same conductivity or Seebeck coefficient.", "The values without an axis are for grains of all orientations side by side.", "While one sign of carrier conducts, the coefficient depends on how the relaxation time changes with energy, and not on its length. The second set of values has scattering in proportion to the density of states, which in doped crystals missed measurements by more, nearly always falling short, and sometimes had the wrong sign.", "Doping only moves the Fermi level in the static crystal's bands, which is crude at 10²¹ per cm³. Phonon drag and polarons are left out, and whether the crystal can be so doped or so heated isn't calculated.", "The remaining notes are on the crystal's structure and ground state.", "The gap in r²SCAN is typically 20 to 30% too narrow, by our tests."], "caution": "Some of these results are doubtful; see the notes after them.", "values": {"net_doping_per_cm3": [1e+18, 1e+19, 1e+20, 1e+21], "seebeck_coefficient_microvolt_per_K": {"300 K": [761, 563, 365, 173], "600 K": [821, 623, 424, 226], "900 K": [854, 655, 457, 258]}, "seebeck_coefficient_with_scattering_by_density_of_states_microvolt_per_K": {"300 K": [719, 521, 325, 149], "600 K": [794, 596, 398, 202], "900 K": [828, 629, 431, 232]}, "seebeck_coefficient_by_axis_microvolt_per_K": {"a": {"300 K": [752, 554, 356, 164], "600 K": [828, 630, 432, 237], "900 K": [872, 674, 476, 279]}, "c": {"300 K": [763, 564, 367, 174], "600 K": [820, 622, 423, 225], "900 K": [850, 652, 453, 254]}}, "conductivity_over_relaxation_time_1e18_per_ohm_m_s": {"300 K": [0.0065, 0.065, 0.64, 6.2], "600 K": [0.0052, 0.052, 0.52, 5.0], "900 K": [0.0041, 0.041, 0.41, 3.9]}, "conductivity_over_relaxation_time_by_axis_1e18_per_ohm_m_s": {"a": {"300 K": [0.0014, 0.014, 0.14, 1.3], "600 K": [0.0011, 0.011, 0.11, 1.0], "900 K": [0.00092, 0.0092, 0.091, 0.89]}, "c": {"300 K": [0.017, 0.17, 1.7, 16], "600 K": [0.013, 0.14, 1.3, 13], "900 K": [0.011, 0.11, 1.0, 10]}}, "fermi_level_below_the_valence_band_top_eV": {"300 K": [-0.17, -0.11, -0.05, 0.03], "600 K": [-0.39, -0.27, -0.15, -0.02], "900 K": [-0.63, -0.45, -0.27, -0.08]}, "conductivity_mass_in_electron_masses": {"300 K": [4.3, 4.4, 4.4, 4.6], "600 K": [5.4, 5.4, 5.4, 5.6], "900 K": [6.8, 6.8, 6.9, 7.2]}, "seebeck_mass_in_electron_masses": {"300 K": [8.0, 7.9, 7.9, 7.5], "600 K": [6.3, 6.3, 6.3, 6.0], "900 K": [5.4, 5.4, 5.4, 5.2]}, "highest_power_factor_over_relaxation_time_1e10_W_per_m_K2_s": {"300 K": 18, "600 K": 26, "900 K": 26}, "doping_at_that_power_factor_per_cm3": {"300 K": 1e+21, "600 K": 1e+21, "900 K": 1e+21}, "seebeck_coefficient_at_that_power_factor_microvolt_per_K": {"300 K": 173, "600 K": 226, "900 K": 258}, "gap_of_these_bands_eV": 5.26}, "structure": {"cell": {"a": 8.013, "c": 5.163}, "sites": [["Sr", "4e", 0.1653, 0.6653, 0.492], ["Mg", "2a", 0, 0, 0], ["Si", "4e", 0.3613, 0.8613, 0.0561], ["O", "2c", 0, 0.5, 0.8369], ["O", "4e", 0.3601, 0.8601, 0.7454], ["O", "8f", 0.0794, 0.1899, 0.8019]], "relaxed_in": "r²SCAN", "starting_structure": "a measured one from the Crystallography Open Database"}, "ground_state": {"method": "r²SCAN", "program": "dft", "energy_above_hull_meV_per_atom": 0, "magnetic_order": "none"}, "notes_on_the_results": {"notes": ["The bands have a gap of 5.26 eV, against a gap of 5.26 eV without spin–orbit coupling.", "Within 0.3 eV of their top, the valence bands have maxima at Z (one valley), at R (one valley, with one spin, 0.03 eV lower), at Z (one valley, shared by 3 bands of one spin, 0.03 eV lower), at A (one valley, 0.12 eV lower) and further off at other points. Valleys with a barrier of under 15 meV between them count as one. Where the coupling parts the spins, a valley that is named for a point may lie beside it. Where two bands cross, the interpolation can make the crossing look like a valley.", "The sums count the calculated bands' states within 1.2 eV of the band edges, with BoltzTraP2's limit on the Fermi function's argument (fd._FD_XMAX) set to 60. For the second set, our script finds the mean squared velocity at each energy in bins of 0.005 meV, on up to eight randomly shifted k-meshes.", "BoltzTraP2 interpolated the bands from 320 k-points that symmetry leaves distinct, and misses further points near the edges by about 1 meV. The crystal's lattice planes lie up to 8.0 Å apart, so each k-point near a band edge was put on a line of 20 across the zone, at right angles to those planes. As a check, the sums were repeated with lines of half as many, with other random shifts. That changes the given tables of Seebeck coefficients and conductivities by 5% or less, with a coefficient's size taken as at least 86 μV/K and at most 500.", "The highest power factor is sought among the dopings of 10¹⁷ to 10²¹ per cm³ that give the coefficient the carriers' own sign, and leave the Fermi level within 0.5 eV of the gap. At 300, 600 and 900 K it is still rising at one of those limits.", "The remaining notes are on the crystal's structure and ground state.", "Learned potentials relaxed some other structures of this formula and put them higher, and DFT didn't calculate them, so one may still be lower."]}, "run_times": {"this_property": ["r²SCAN+SOC single point with band energies, 5 runs (24 atoms, 24 k-points): from 22 s (bands at 5 k-points) to 7.2 min (bands at 130 k-points) on 16 vCPUs, summing to 14 min.", "BoltzTraP2, band interpolation and Boltzmann transport, 2 runs (24 atoms, 36 bands): 33 s (320 irreducible k-points) and 38 s (166 irreducible k-points) on 4 vCPUs (AMD EPYC).", "BoltzTraP2, band interpolation and search for valleys (24 atoms, 36 bands, 65 irreducible k-points): 3 s on 4 vCPUs (AMD EPYC).", "Together these used 3.7 vCPU-hours."]}}